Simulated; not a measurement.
{"formula": "Sr3AlP3", "space_group": "Cmce", "property": "point defect", "of": {"defect": "P vacancy", "site": ["P", "16g", 0.1576, 0.2004, 0.6189]}, "method": {"name": "HSE06 supercell at one k-point, with the atoms held where r²SCAN+rVV10 left them after a search in PBEsol, and corrected for its size", "program": "VASP 6.6.1, with our DFT code for the band gap and the permittivities, and pydefect 0.10.1 for the correction", "known_error": "Seven anion vacancies' levels were 0.5 eV from measured ones on average."}, "notes": ["The remaining notes are on the crystal's structure and ground state.", "The gap in r²SCAN+rVV10 is typically 20 to 30% too narrow, by our tests."], "caution": "Some of these results are doubtful; see the notes after them.", "values": {"host_band_gap_eV": 1.79, "stable_charges": [3, 2, 1, 0], "further_charges_may_be_stable": true, "transition_levels": [{"charges": "+3/+2", "above_valence_band_eV": 0.23, "below_conduction_band_eV": 1.57}, {"charges": "+2/+1", "above_valence_band_eV": 0.71, "below_conduction_band_eV": 1.08}, {"charges": "+1/0", "above_valence_band_eV": null, "below_conduction_band_eV": null}]}, "structure": {"cell": {"a": 18.642, "b": 6.435, "c": 12.372}, "sites": [["Sr", "8f", 0, 0.1688, 0.1529], ["Sr", "16g", 0.1772, 0.1848, 0.8684], ["Al", "8d", 0.4159, 0, 0], ["P", "8f", 0, 0.2075, 0.4003], ["P", "16g", 0.1576, 0.2004, 0.6189]], "relaxed_in": "r²SCAN+rVV10", "starting_structure": "a calculated one from the Alexandria database"}, "ground_state": {"method": "r²SCAN+rVV10", "program": "our DFT code", "energy_above_hull_meV_per_atom": 0, "magnetic_order": "none"}, "notes_on_the_results": {"notes": ["Charges from +3 to +1 were calculated, in a supercell of 56 atoms whose images lie 9.9 Å apart. There, at one mean-value k-point, away from Γ, VASP relaxed six defect structures with PBEsol, and then, with r²SCAN+rVV10, the best at each charge that the defect held. A relaxation stops, often at its first step in the second functional, once it is predicted to gain under 4 meV more in the first or 8 meV in the second, and that gain is counted. One that runs out of steps may have up to 50 meV left. The size correction (after Kumagai and Oba) uses a static permittivity of 14.5 to 16.3 by axis. Of two sites it is on the one that is lowest at a charge of +3, by 0.45 eV in PBEsol. Its other charges were started only there, and on another site its levels may differ.", "VASP then ran HSE06 on three of the defect's structures and on the perfect cell, with the atoms held. Those are the states that were stable in r²SCAN or might become so, and the hybrid hasn't tested any other charge. The valence-band top is the perfect cell's highest level, moved by r²SCAN's step from its k-point to the true top, and the gap of 1.8 eV is HSE06's by our DFT code.", "As the Fermi level rises through the gap, the defect's charge goes from +3 to +2, then +1, then 0. (+3/+2) lies 0.23 eV above the valence-band top and 1.57 eV below the conduction-band bottom. (+2/+1) lies 0.71 eV above the valence-band top and 1.08 eV below the conduction-band bottom. (+1/0) isn't settled: at a charge of 0, its electron might trap itself in so polar a crystal, and no distortion that would trap it was calculated. It isn't known whether the defect can turn negative.", "Counting from the valence-band top, the study from r²SCAN+rVV10's energies, in the same gap, has (+3/+2) at 0.17 eV; (+2/+1) at 0.73 eV; (+1/0) not settled.", "At a charge of +3, its nearest Al (at first 2.39 Å away) moves about 0.45 Å outwards. At a charge of +2, with one unpaired electron and 53% of the atoms' spin on three P and one Al, its nearest Al (at first 2.39 Å away) moves about 0.2 Å outwards. At a charge of +1, its nearest Al (at first 2.39 Å away) moves about 0.15 Å inwards.", "That near the valence-band top, and at so high a charge, (+3/+2) may not lie in the gap at all, given the error of the correction for the cell's size.", "The remaining notes are on the crystal's structure and ground state.", "Learned potentials relaxed some other structures of this formula and put them higher, and DFT didn't calculate them, so one may still be lower."]}, "run_times": {"this_property": ["Our DFT code, r²SCAN single point (28 atoms, 12 k-points): 15 s on 4 vCPUs (AMD EPYC).", "Our DFT code, r²SCAN single point (28 atoms, 48 k-points): 19 s on 16 vCPUs (AMD EPYC).", "Our DFT code, r²SCAN single point with band energies (28 atoms, 12 k-points, bands at 31 k-points): 17 s on 16 vCPUs (AMD EPYC).", "Our DFT code, r²SCAN single point with band energies (28 atoms, 12 k-points, bands at 4 k-points): 19 s on 4 vCPUs (AMD EPYC).", "Our DFT code, HSE06 single point (28 atoms, 12 k-points): 90 s on 32 vCPUs (AMD EPYC).", "Our DFT code, r²SCAN single point with band energies (28 atoms, 45 k-points, bands at 4 k-points): 10 s on 16 vCPUs (AMD EPYC).", "Our DFT code, r²SCAN DFPT Γ-point phonons, permittivity and Born charges with their ground state (28 atoms, 45 k-points, further k-points of its own for the field's response): 3.6 min on 16 vCPUs (AMD EPYC).", "pydefect, finite-size charge corrections, 12 runs: 2 to 3 s each on 4 vCPUs (AMD EPYC), summing to 33 s.", "Its runs, timed or not, include those on the perfect crystal, and the semilocal search for the defect's structures."]}}